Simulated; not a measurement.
{"formula": "Sr2HfO4", "space_group": "P4_2/ncm", "property": "electric field gradients and quadrupole couplings", "method": {"name": "r²SCAN", "program": "dft", "known_error": "In our tests on 74 crystals, 83 quadrupole couplings of various elements lay typically 10% from the measured ones, and within 25% four times in five, though small ones can be far off."}, "notes": ["The gradients are for atoms at rest. Vzz is the tensor's principal value of largest size. A coupling is the size of eQVzz/h, for the isotope's tabulated quadrupole moment Q (Stone, IAEA, INDC(NDS)-0833, 2021). A site's number counts its element's sites in the structure's order.", "Spin–orbit coupling is left out, which can move the gradients at and beside Hf. In our tests it moved some heavy elements' by next to nothing, and Bi's in Bi₂Se₃ by over half.", "The remaining notes are on the crystal's structure and ground state.", "The gap in r²SCAN is typically 20 to 30% too narrow, by our tests."], "caution": "Some of these results are doubtful; see the notes after them.", "structure": {"origin_choice": 2, "cell": {"a": 5.821, "c": 12.575}, "sites": [["Sr", "8i", 0.0139, 0.0139, 0.1483], ["Hf", "4c", 0, 0, 0.5], ["O", "4a", 0.75, 0.25, 0], ["O", "4e", 0.25, 0.25, 0.4736], ["O", "8i", 0.0444, 0.0444, 0.6636]], "relaxed_in": "r²SCAN", "starting_structure": "a calculated one from the Materials Project"}, "values": {"sites": {"Sr": {"Vzz_1e21_V_per_m2": 4.38, "asymmetry": 0.99, "isotope": "87Sr", "quadrupole_coupling_size_MHz": 32.3, "highest_NQR_line_MHz": 4.93}, "Hf": {"Vzz_1e21_V_per_m2": 6.22, "asymmetry": 0.26, "isotope": "177Hf", "quadrupole_coupling_size_MHz": 507, "highest_NQR_line_MHz": 108}, "O1": {"Vzz_1e21_V_per_m2": 1.23, "asymmetry": 0.91, "Vzz_axis": "at right angles to c", "isotope": "17O", "quadrupole_coupling_size_MHz": 0.763, "highest_NQR_line_MHz": 0.205}, "O2": {"Vzz_1e21_V_per_m2": 0.9, "asymmetry": 0.09, "Vzz_axis": "at right angles to c", "isotope": "17O", "quadrupole_coupling_size_MHz": 0.559, "highest_NQR_line_MHz": 0.167}, "O3": {"Vzz_1e21_V_per_m2": -1.7, "asymmetry": 0.43, "Vzz_axis": "along c (towards a neighbouring Hf)", "isotope": "17O", "quadrupole_coupling_size_MHz": 1.06, "highest_NQR_line_MHz": 0.306}}}, "ground_state": {"method": "r²SCAN", "program": "dft", "energy_above_hull_meV_per_atom": 11, "magnetic_order": "none"}, "notes_on_the_results": {"notes": ["By Löwdin's projections, O1's p orbital along the axis of Vzz holds 1.66 electrons, and the two across it 1.67 each on average; O2's p orbital along the axis of Vzz holds 1.67 electrons, and the two across it 1.67 each on average; O3's p orbital along the axis of Vzz holds 1.68 electrons, and the two across it 1.66 each on average. These counts move charge from anions to cations, so they compare only between sites with like neighbours, and to about 0.03 electron. In our tests an imbalance of under 0.2 electron followed the gradient poorly.", "Where the asymmetry is near 1, Vzz's sign and axis say little."]}, "run_times": {"this_property": ["r²SCAN single point with electric field gradients (28 atoms, 100 k-points): 20 s on 4 vCPUs (AMD EPYC).", "r²SCAN single point (28 atoms, 100 k-points): 28 s on 4 vCPUs (AMD EPYC).", "Together these used 3.2 vCPU-minutes."]}}